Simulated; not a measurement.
{"material": "amorphous Ta₉₃Pb₇ oxide", "family": "optical oxide films and glasses", "design": {"base": "Ta", "second": "Pb", "second_percent": 7, "third": null, "third_percent": 0, "fourth": null, "fourth_percent": 0}, "nominal_atomic_percent": {"O": 70.54, "Pb": 2.06, "Ta": 27.39}, "method": "One cell of this glass, which learned potentials quenched from the melt and DFT then relaxed. One cell's values scatter about the glass's. Springs kept the hot anions from pairing. So fast a quench leaves more disorder than a real glass has, and the composition may really crystallise or unmix. VASP then calculated the cells in r²SCAN+rVV10 at one k-point, without spin. A cell counts as relaxed if no force is over 0.15 eV/Å. A learned potential proposes how the ions follow a strain or a field, and directions in which it slides are pinned. That can leave one cell's modulus a fifth too high. The moduli are Voigt's averages, an upper bound. Neighbours are counted within 1.32 times the cation's usual distance to its three nearest anions, and their means are over the cations. The mean bond length averages each kind of bond's median. The formation energy is from the elements' crystals and molecules, whose runs had their own cutoff and k-meshes, with no correction. The electrons' responses are plain r²SCAN's. The spectrum is of independent electrons on a finer mesh, with the empty bands raised by HSE06's shift. Tauc's line is fitted where α is 30,000 to 200,000 per cm, and no gap is given where it ends well below the cells' lowest transitions. The index is at 633 nm, from ε∞ in a finite field, with that spectrum's dispersion.", "check_against_measurements": {"summary": "Against measurements on dense films and bulk glasses of oxides and oxynitrides, this method's mean error, and its root-mean-square error in a change, were: density 1% low and 5% (45 cases); Young's modulus 18% low and 21% (29 cases); index 1% high and 3% (34 cases); dielectric constant κ 3% low and 37% (76 cases); Tauc gap 13% low and 23% (31 cases, and 1 with no value). Over amorphous materials of all sorts, they were 1% high and 2% for 50 bond lengths, and 1% high and 13% for 53 coordination numbers. No formation energy or thermal conductivity was compared.", "properties": {"density": {"bar": "met", "least_change_taken_as_resolved": "12%"}, "Young's modulus": {"bar": "missed, with an error in a change of 21% (23% among films), against a bar of 11% and 64% for predicting no change", "least_change_taken_as_resolved": "26%"}, "refractive index": {"bar": "missed, with an error in a change of 4.1% among films, against a bar of 3.5% and 19% for predicting no change", "least_change_taken_as_resolved": "7%"}, "dielectric constant κ": {"bar": "missed, with an error in a change of 37% (45% among films), against a bar of 15% and 90% for predicting no change", "least_change_taken_as_resolved": "57%"}, "Tauc gap": {"bar": "missed, with an error in a change of 23%, against a bar of 9% and 39% for predicting no change", "least_change_taken_as_resolved": "26%"}, "mean bond length": {"bar": "missed, with an error in a change of 2.7% among films, against a bar of 2% and 22% for predicting no change", "least_change_taken_as_resolved": "4%"}, "mean coordination number": {"bar": "missed, with an error in a change of 13% (15% among films), against a bar of 10% and 69% for predicting no change", "least_change_taken_as_resolved": "17%"}}}, "atoms_in_the_cell": {"O": 72, "Pb": 2, "Ta": 28}, "density_g_per_cm3": 7.383, "youngs_modulus_gpa": 92.553, "mean_coordination": 5.6, "mean_bond_length_angstrom": 1.997, "formation_energy_ev_per_atom": -2.98, "bulk_modulus_gpa": 68.383, "shear_modulus_gpa": 36.312, "failures": [], "structure_from_the_learned_potential": {"cubic_cell_side_angstrom": 11.462, "positions_angstrom": {"O": [[9.586, 10.489, 2.59], [5.113, 2.046, 8.278], [3.196, 10.604, 3.901], [4.648, 0.846, 5.28], [7.545, 10.942, 4.97], [5.322, 6.07, 10.278], [6.608, 9.859, 7.449], [8.65, 3.544, 7.719], [3.656, 4.234, 8.704], [7.12, 1.986, 9.938], [0.195, 0.492, 7.43], [9.392, 4.374, 2.109], [1.584, 6.83, 11.394], [2.134, 4.631, 1.235], [7.873, 0.881, 7.477], [6.805, 9.959, 2.501], [7.629, 10.254, 10.132], [7.816, 0.231, 1.064], [5.963, 8.262, 0.461], [6.53, 2.765, 6.132], [0.638, 8.625, 7.993], [9.999, 6.132, 7.444], [10.99, 3.289, 6.784], [2.751, 5.781, 3.563], [6.815, 4.053, 3.756], [3.361, 0.639, 9.907], [6.265, 7.18, 7.71], [6.362, 4.428, 8.376], [4.189, 3.571, 4.321], [4.826, 4.56, 1.087], [9.942, 10.724, 5.748], [8.72, 8.846, 0.4], [1.431, 2.778, 8.568], [2.369, 9.321, 10.148], [2.004, 6.474, 6.083], [3.836, 7.023, 1.337], [0.95, 1.612, 4.871], [11.064, 5.598, 5.296], [2.817, 1.271, 7.113], [5.616, 11.122, 11.391], [11.265, 1.519, 1.356], [0.75, 11.358, 2.958], [4.548, 5.381, 6.403], [0.993, 6.292, 8.723], [1.584, 10.432, 5.923], [3.366, 10.369, 1.006], [6.239, 7.255, 4.648], [0.236, 3.683, 3.232], [7.479, 2.837, 1.111], [6.703, 6.236, 2.114], [4.481, 9.303, 5.788], [7.94, 5.663, 5.989], [10.959, 8.365, 10.408], [2.082, 3.708, 6.061], [2.849, 2.995, 10.727], [9.178, 1.506, 3.217], [8.629, 7.796, 9.096], [0.151, 6.36, 2.369], [4.91, 1.974, 0.768], [0.702, 9.91, 0.985], [9.715, 10.129, 8.178], [8.489, 8.543, 6.355], [3.691, 10.374, 7.761], [11.282, 8.362, 5.745], [9.054, 6.541, 3.642], [6.659, 1.5, 3.311], [2.549, 2.136, 2.312], [5.017, 9.322, 9.62], [9.276, 3.865, 4.582], [2.021, 8.292, 2.724], [10.177, 10.951, 10.967], [3.859, 7.342, 8.189]], "Pb": [[4.957, 8.705, 3.56], [0.893, 4.388, 10.129]], "Ta": [[9.312, 9.404, 10.004], [0.363, 6.942, 6.791], [5.545, 2.349, 4.66], [0.962, 2.078, 6.742], [2.028, 6.444, 1.91], [0.833, 1.929, 2.995], [3.103, 4.993, 5.306], [1.158, 7.878, 9.881], [3.39, 10.939, 5.942], [11.354, 10.13, 6.789], [10.549, 5.284, 3.434], [10.799, 11.12, 1.251], [4.874, 5.63, 8.374], [7.986, 11.336, 3.207], [9.569, 4.465, 6.364], [3.852, 10.446, 10.582], [2.129, 10.099, 2.404], [5.417, 6.374, 0.671], [6.598, 1.423, 0.16], [8.243, 3.081, 2.813], [4.953, 8.875, 7.753], [7.3, 5.985, 3.947], [8.213, 10.643, 6.793], [3.48, 3.259, 0.979], [8.151, 7.139, 7.382], [7.087, 9.732, 0.495], [6.992, 2.609, 8.064], [3.328, 2.237, 8.789]]}}, "structure_relaxed_by_dft": {"cubic_cell_side_angstrom": 11.426, "positions_angstrom": {"O": [[9.569, 10.395, 2.59], [5.09, 2.037, 8.289], [3.163, 10.6, 3.905], [4.638, 0.862, 5.237], [7.471, 10.875, 4.961], [5.294, 6.044, 10.252], [6.595, 9.807, 7.45], [8.623, 3.537, 7.706], [3.613, 4.233, 8.695], [7.141, 1.996, 9.915], [0.179, 0.482, 7.435], [9.346, 4.41, 2.088], [1.625, 6.808, 11.336], [2.117, 4.614, 1.237], [7.828, 0.881, 7.44], [6.785, 9.945, 2.484], [7.622, 10.223, 10.092], [7.854, 0.229, 1.067], [5.956, 8.228, 0.48], [6.469, 2.773, 6.127], [0.65, 8.597, 7.95], [9.956, 6.113, 7.409], [10.959, 3.278, 6.76], [2.728, 5.774, 3.543], [6.782, 4.027, 3.75], [3.325, 0.64, 9.909], [6.209, 7.155, 7.688], [6.333, 4.416, 8.364], [4.161, 3.566, 4.252], [4.81, 4.549, 1.144], [9.895, 10.725, 5.708], [8.714, 8.808, 0.397], [1.408, 2.757, 8.548], [2.379, 9.305, 10.109], [2.007, 6.47, 6.034], [3.849, 7.005, 1.353], [0.909, 1.594, 4.852], [11.034, 5.572, 5.271], [2.811, 1.274, 7.095], [5.627, 11.103, 11.363], [11.226, 1.515, 1.302], [0.691, 11.316, 2.949], [4.531, 5.362, 6.386], [0.98, 6.251, 8.656], [1.587, 10.402, 5.93], [3.39, 10.324, 1.024], [6.163, 7.187, 4.629], [0.207, 3.687, 3.201], [7.501, 2.848, 1.106], [6.743, 6.191, 2.098], [4.454, 9.269, 5.793], [7.9, 5.626, 5.967], [10.955, 8.316, 10.357], [2.075, 3.684, 6.041], [2.842, 2.977, 10.718], [9.217, 1.487, 3.201], [8.591, 7.76, 9.065], [0.144, 6.381, 2.321], [4.927, 1.984, 0.793], [0.718, 9.898, 0.943], [9.675, 10.071, 8.129], [8.45, 8.5, 6.315], [3.71, 10.387, 7.771], [11.228, 8.35, 5.712], [9.034, 6.57, 3.666], [6.709, 1.497, 3.298], [2.52, 2.101, 2.321], [5.031, 9.282, 9.616], [9.232, 3.852, 4.549], [2.006, 8.281, 2.726], [10.168, 10.916, 10.879], [3.794, 7.328, 8.215]], "Pb": [[4.939, 8.713, 3.543], [0.868, 4.367, 10.109]], "Ta": [[9.304, 9.353, 9.979], [0.362, 6.913, 6.75], [5.541, 2.366, 4.614], [0.957, 2.052, 6.717], [2.038, 6.447, 1.884], [0.782, 1.922, 2.975], [3.091, 4.974, 5.277], [1.195, 7.847, 9.808], [3.386, 10.937, 5.948], [11.301, 10.097, 6.76], [10.508, 5.311, 3.391], [10.751, 11.081, 1.222], [4.843, 5.62, 8.354], [8.003, 11.277, 3.211], [9.544, 4.448, 6.345], [3.858, 10.418, 10.566], [2.11, 10.089, 2.4], [5.432, 6.332, 0.68], [6.618, 1.432, 0.174], [8.249, 3.067, 2.828], [4.924, 8.847, 7.742], [7.281, 5.957, 3.945], [8.176, 10.602, 6.763], [3.466, 3.239, 1.017], [8.102, 7.103, 7.357], [7.07, 9.706, 0.485], [6.964, 2.598, 8.047], [3.303, 2.241, 8.801]]}}, "run_times": ["melt and quench on the learned potential PET-MAD-S 1.6 (with VASP's single points, to correct its pressure), 6 runs (102 atoms): 3,598 to 12,941 s each on 4 vCPUs (AMD EPYC, Intel Xeon).", "r²SCAN+rVV10 relaxation in VASP, 6 runs (102 atoms): 1,258 to 2,185 s each on 16 vCPUs (AMD EPYC).", "r²SCAN response to a field in VASP, 4 runs (102 atoms): 3,271 to 7,019 s each on 16 vCPUs (AMD EPYC).", "r²SCAN+rVV10 force constants in VASP, 4 runs (102 atoms): 720 to 1,387 s each on 16 vCPUs (AMD EPYC, Intel Xeon).", "r²SCAN+rVV10 elastic constants in VASP, 6 runs (102 atoms): 1,042 to 2,281 s each on 16 vCPUs (AMD EPYC, Intel Xeon).", "HSE06 levels in VASP, 4 runs (102 atoms): 291 to 433 s each on 16 vCPUs (AMD EPYC, Intel Xeon).", "r²SCAN optical spectrum in VASP, 4 runs (102 atoms): 731 to 961 s each on 16 vCPUs (AMD EPYC, Intel Xeon)."]}